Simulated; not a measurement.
{"formula": "Hf5CoAs3", "space_group": "Pnma", "property": "relaxed structure and formation energy", "method": {"name": "r²SCAN", "program": "dft", "known_error": "On magnetic metals in our tests, it missed measured formation enthalpies by 0.08 eV per atom and volumes by 2% on average. Its competing phases and elements may have used any of our builds. Put on one zero, their energies agreed within 0.13 meV per atom in nine of ten, but about one magnetic run in fifty ended in another state."}, "notes": ["A learned potential took the relaxation's first steps, and DFT finished it. No distortion of lower symmetry was looked for, except any that an order of spins or orbitals brings, so the crystal may be unstable against one.", "The values with spin–orbit coupling rest on a further run, with no atom moved and the spins started along c. All the others leave it out.", "The hull is built from a list of measured and predicted phases of these elements, in the same method. Most of those were relaxed by a learned potential and then loosely by DFT, which in a few left the potential's cell as it was.", "In our tests the cohesive energies of 22 transition metals missed by 0.4 eV per atom on average, and a compound carries its elements' errors in proportion.", "The states at the Fermi level are averaged over about 0.1 eV.", "A label such as Hf1 counts that element's sites, in the structure's order.", "Our list of phases has no other structure of this formula, so none was compared.", "r²SCAN puts the magnetic metals Cr, Fe and Co too low in energy beside many of their compounds, so one that has been made can seem unstable, most of all where that element is among its competing phases. In our tests, the formation energies of CoSb, Co₂P, Zr₂Co, HfCo₂, FeGe, FeSi and Cr₃Si lay about 0.1 to 0.2 eV per atom above measured ones, but those of Pt's alloys with Cr or Fe (CrPt₃, FePt, FePt₃ and Fe₃Pt) lay about as far below."], "caution": "Some of these results are doubtful; see the notes after them.", "values": {"formation_energy_eV_per_atom": -0.935, "energy_above_hull_meV_per_atom": 0, "cohesive_energy_eV_per_atom": 5.95, "band_gap_eV": 0.0, "states_at_fermi_level_per_eV_per_atom": 0.37, "unenhanced_sommerfeld_coefficient_mJ_per_K2_per_mol_of_atoms": 0.87, "density_g_per_cm3": 11.82, "volume_Å3_per_atom": 18.37, "magnetic_order": "antiferromagnetic", "kind_of_order_is_decided_in_this_method": false, "net_moment_μB_per_formula_unit": 0.0, "formation_energy_with_spin_orbit_eV_per_atom": -0.937, "band_gap_with_spin_orbit_eV": 0.0, "states_at_fermi_level_with_spin_orbit_per_eV_per_atom": 0.38, "dimensions_of_bonding": 3, "is_polar": false, "nearest_neighbours_Å": {"Co–As": 2.41, "Hf–Co": 2.52, "Hf–As": 2.72}, "neighbours": {"Hf1": "5 As (2 at 2.72, 2 at 2.74 and 1 at 2.79 Å), 1 Co at 2.85 Å and 10 Hf at 3.19 to 3.77 Å", "Hf2": "5 As (4 at 2.73 and 1 at 2.75 Å) and 10 Hf at 3.29 to 3.69 Å", "Hf3": "1 Co at 2.58 Å, 4 As (1 at 2.74, 2 at 2.78 and 1 at 3.27 Å) and 9 Hf at 3.14 to 3.66 Å", "Hf4": "2 Co at 2.52 Å, 4 As (1 at 2.73, 2 at 2.80 and 1 at 2.82 Å) and 9 Hf at 3.14 to 3.66 Å", "Hf5": "3 Co (2 at 2.71 and 1 at 3.03 Å), 4 As (2 at 2.72, 1 at 2.80 and 1 at 2.81 Å) and 9 Hf at 3.23 to 3.66 Å", "Co": "2 As at 2.41 Å and 7 Hf at 2.52 to 3.03 Å", "As1": "8 Hf (7 at 2.73 to 2.80 and 1 at 3.27 Å)", "As2": "7 Hf (3 at 2.73, 3 at 2.74 and 1 at 2.79 Å)", "As3": "2 Co at 2.41 Å (99° apart) and 7 Hf at 2.72 to 2.82 Å"}, "shortest_distances_of_other_pairs_Å": {"Co–Co": 3.66}, "lowest_mixture_of_other_formulas": [{"formula": "Hf3As2", "space_group": "Pnma", "share_of_atoms": 0.556, "formation_energy_eV_per_atom": -1.02, "structure_is_from": "the Materials Project"}, {"formula": "HfAs", "space_group": "P6_3/mmc", "share_of_atoms": 0.222, "formation_energy_eV_per_atom": -1.151, "structure_is_from": "the Materials Project"}, {"formula": "HfCo", "space_group": "Pm-3m", "share_of_atoms": 0.222, "formation_energy_eV_per_atom": -0.412, "structure_is_from": "the Materials Project"}], "energy_above_that_mixture_meV_per_atom": -20}, "structure": {"cell": {"a": 17.337, "b": 3.662, "c": 10.414}, "sites": [["Hf", "4c", 0.022, 0.25, 0.12], ["Hf", "4c", 0.1308, 0.25, 0.8157], ["Hf", "4c", 0.2233, 0.25, 0.4845], ["Hf", "4c", 0.3322, 0.25, 0.7581], ["Hf", "4c", 0.4237, 0.25, 0.0568], ["Co", "4c", 0.0922, 0.25, 0.3674], ["As", "4c", 0.282, 0.25, 0.1857], ["As", "4c", 0.3807, 0.25, 0.5093], ["As", "4c", 0.4917, 0.25, 0.8115]], "relaxed_in": "r²SCAN", "before_relaxation": {"source": "a calculated one from the Materials Project", "space_group": "Pnma", "cell": {"a": 17.312, "b": 3.655, "c": 10.403}, "sites": [["Hf", "4c", 0.0218, 0.25, 0.1198], ["Hf", "4c", 0.131, 0.25, 0.816], ["Hf", "4c", 0.2232, 0.25, 0.4846], ["Hf", "4c", 0.3323, 0.25, 0.7586], ["Hf", "4c", 0.4236, 0.25, 0.0564], ["Co", "4c", 0.0923, 0.25, 0.3671], ["As", "4c", 0.2821, 0.25, 0.1855], ["As", "4c", 0.3805, 0.25, 0.5096], ["As", "4c", 0.4922, 0.25, 0.8114]]}}, "notes_on_the_results": {"notes": ["Through its 4 to 5 As, each Hf shares a face with 0 to 1 Hf, edges with 3 to 11 Hf, and corners with 10 to 18 Hf (Hf–As–Hf 62 to 151°). That count leaves out Co.", "The formation energy is relative to hcp Hf, ferromagnetic fcc Co (lower in r²SCAN than its usual form) and black As (not its usual form).", "The relaxed crystal is itself among the listed phases, one from the Materials Project, and the Materials Project or the COD lists a sample in its space group.", "The magnetic order is undecided, since the lowest states are too close to rank with confidence. DFT often gives a metal weak moments that the real one lacks, so this one's may not be real."]}, "run_times": {"relaxation_and_ground_state": ["The learned potential PET-OMat, first guess at the structure, which DFT may not use (36 atoms): 13 s on 4 vCPUs (Intel Xeon).", "r²SCAN single point, 11 runs: from 56 s (36 atoms, 48 k-points, light settings) to 13 min (72 atoms, 24 k-points, spin-polarised, light settings) on 4 vCPUs, summing to 54 min.", "r²SCAN single point, 4 runs: from 71 s (36 atoms, 180 k-points) to 8.1 min (72 atoms, 90 k-points, spin-polarised) on 16 vCPUs, summing to 21 min.", "r²SCAN relaxation, 2 runs (36 atoms, spin-polarised): 2.1 min (72 k-points, 6 steps) and 4.2 min (60 k-points, 5 steps) on 16 vCPUs (Intel Xeon).", "r²SCAN relaxation, 2 runs (36 atoms, spin-polarised, 6 steps): 10 s (60 k-points) and 11 s (72 k-points) on one H100 GPU.", "r²SCAN single point with band energies (72 atoms, 90 k-points, bands at 88 k-points, spin-polarised): 29 min on 16 vCPUs (Intel Xeon).", "r²SCAN single point with density of states (72 atoms, 16 k-points, 128-point k-mesh for the density of states, spin-polarised): 4.5 min on 16 vCPUs (Intel Xeon Platinum 8488C).", "r²SCAN+SOC single point with density of states (72 atoms, 16 k-points, 128-point k-mesh for the density of states): 49 s on one H100 GPU.", "Together these used 20 vCPU-hours and 70 s of an H100."]}}